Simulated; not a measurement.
{"formula": "KAg3Te2", "space_group": "C2/m", "property": "electric field gradients and quadrupole couplings", "method": {"name": "r²SCAN+rVV10", "program": "dft", "known_error": "In our tests on 74 crystals, 83 quadrupole couplings of various elements lay typically 10% from the measured ones, and within 25% four times in five, though small ones can be far off."}, "notes": ["The gradients are for atoms at rest. Vzz is the tensor's principal value of largest size. A coupling is the size of eQVzz/h, for the isotope's tabulated quadrupole moment Q (Stone, IAEA, INDC(NDS)-0833, 2021). A site's number counts its element's sites in the structure's order.", "Spin–orbit coupling is left out, which can move the gradients at and beside Te. In our tests it moved some heavy elements' by next to nothing, and Bi's in Bi₂Se₃ by over half.", "The remaining notes are on the crystal's structure and ground state.", "r²SCAN+rVV10 puts Cu's and Ag's filled d levels too high, so such a compound's gap is typically 0.6 to 1.1 eV too narrow, and can close."], "caution": "Some of these results are doubtful; see the notes after them.", "values": {"sites": {"K": {"Vzz_1e21_V_per_m2": 0.52, "asymmetry": 1.0, "isotope": "39K", "quadrupole_coupling_size_MHz": 0.759, "highest_NQR_line_MHz": 0.438}, "Ag1": {"Vzz_1e21_V_per_m2": 11.0, "asymmetry": 0.22}, "Ag2": {"Vzz_1e21_V_per_m2": -5.23, "asymmetry": 0.69}, "Ag3": {"Vzz_1e21_V_per_m2": 6.12, "asymmetry": 0.96}, "Te1": {"Vzz_1e21_V_per_m2": 8.51, "asymmetry": 0.52}, "Te2": {"Vzz_1e21_V_per_m2": 17.9, "asymmetry": 0.28}}}, "structure": {"cell": {"a": 17.296, "b": 4.528, "c": 9.074, "beta": 113.85}, "sites": [["K", "4i", 0.1337, 0, 0.0481], ["Ag", "4i", 0.0618, 0, 0.414], ["Ag", "4i", 0.3078, 0, 0.5405], ["Ag", "4i", 0.4129, 0, 0.3707], ["Te", "4i", 0.206, 0, 0.7134], ["Te", "4i", 0.4806, 0, 0.7848]], "relaxed_in": "r²SCAN+rVV10", "starting_structure": "a calculated one from the Materials Project"}, "ground_state": {"method": "r²SCAN+rVV10", "program": "dft", "energy_above_hull_meV_per_atom": 0, "magnetic_order": "none"}, "notes_on_the_results": {"notes": ["Where the asymmetry is near 1, Vzz's sign and axis say little.", "The remaining notes are on the crystal's structure and ground state.", "Learned potentials relaxed some other structures of this formula and put them higher, and DFT didn't calculate them, so one may still be lower."]}, "run_times": {"this_property": ["r²SCAN+rVV10 single point with electric field gradients (12 atoms, 135 k-points): 13 s on 16 vCPUs (AMD EPYC)."]}}